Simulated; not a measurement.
{"formula": "Ba2GeSb4S10", "space_group": "P4_2/mbc", "property": "relaxed structure and formation energy", "method": {"name": "r²SCAN+rVV10", "program": "dft"}, "notes": ["A learned potential took the relaxation's first steps, and DFT finished it. No distortion of lower symmetry was looked for, except any that an order of spins or orbitals brings, so the crystal may be unstable against one.", "The values with spin–orbit coupling rest on a further run, with no atom moved. All the others leave it out.", "The hull is built from a list of measured and predicted phases of these elements, in the same method. Most of those were relaxed by a learned potential and then loosely by DFT, which in a few left the potential's cell as it was.", "A label such as Sb1 counts that element's sites, in the structure's order.", "Our list of phases has no other structure of this formula, so none was compared.", "The gap in r²SCAN+rVV10 is typically 20 to 30% too narrow, by our tests."], "values": {"formation_energy_eV_per_atom": -0.915, "energy_above_hull_meV_per_atom": 0, "cohesive_energy_eV_per_atom": 3.88, "band_gap_eV": 1.41, "gap_is_direct": true, "least_direct_gap_eV": 1.41, "density_g_per_cm3": 4.36, "volume_Å3_per_atom": 25.9, "magnetic_order": "none", "formation_energy_with_spin_orbit_eV_per_atom": -0.91, "band_gap_with_spin_orbit_eV": 1.4, "least_direct_gap_with_spin_orbit_eV": 1.4, "dimensions_of_bonding": 3, "is_polar": false, "nearest_neighbours_Å": {"Ge–S": 2.21, "Sb–S": 2.45, "Ba–S": 3.26}, "neighbours": {"Ba": "10 S at 3.26 to 3.43 Å", "Ge": "4 S at 2.21 Å [GeS₄ tetrahedron, angles 105 to 112°]", "Sb1": "5 S (1 at 2.47, 2 at 2.69 and 2 at 2.88 Å)", "Sb2": "5 S (2 at 2.45, 1 at 2.49 and 2 at 3.29 Å) [SbS₃ trigonal pyramid; 3 more S at 3.94 to 3.96 Å]", "S1 and S3": "2 Sb at 2.45 to 2.69 Å (86 to 101° apart) and 2 Ba at 3.35 to 3.39 Å", "S2": "1 Ge at 2.21 Å, 2 Sb at 2.88 and 3.29 Å and 2 Ba at 3.26 and 3.43 Å"}, "shortest_distances_of_other_pairs_Å": {"Sb–Sb": 3.52, "Ge–Sb": 3.85}, "lowest_mixture_of_other_formulas": [{"formula": "BaSb2S4", "space_group": "P2_1/c", "share_of_atoms": 0.618, "formation_energy_eV_per_atom": -1.015, "structure_is_from": "the Materials Project"}, {"formula": "BaGe2S5", "space_group": "Fd-3m", "share_of_atoms": 0.235, "formation_energy_eV_per_atom": -1.003, "structure_is_from": "the Materials Project"}, {"formula": "Sb2S3", "space_group": "Pnma", "share_of_atoms": 0.147, "formation_energy_eV_per_atom": -0.319, "structure_is_from": "the Materials Project"}], "energy_above_that_mixture_meV_per_atom": -5}, "measured": ["Measured at an unlisted temperature: a = 11.312 Å and c = 13.638 Å (Geng, Acta Crystallographica E, 2013; COD 2237915). The relaxed volume is 0.9% larger. In the measured cell, the relaxed fractional coordinates put every atom within 0.07 Å of its measured place.", "Measured on Ba2Sb4GeS10 (tetragonal): density 4.395 g/cm³ (calculated from X-ray cell).", "Measured: volume 25.66 Å³/atom (293 K, diffraction)."], "structure": {"cell": {"a": 11.393, "c": 13.569}, "sites": [["Ba", "8g", 0.2334, 0.7334, 0.25], ["Ge", "4b", 0, 0, 0.25], ["Sb", "8h", 0.039, 0.845, 0], ["Sb", "8h", 0.1309, 0.4126, 0], ["S", "8h", 0.2306, 0.7437, 0], ["S", "16i", 0.0192, 0.1531, 0.3492], ["S", "16i", 0.021, 0.3185, 0.1335]], "relaxed_in": "r²SCAN+rVV10", "before_relaxation": {"source": "a measured one from the Crystallography Open Database", "space_group": "P4_2/mbc", "cell": {"a": 11.312, "c": 13.638}, "sites": [["Ba", "8g", 0.2324, 0.7324, 0.25], ["Ge", "4b", 0, 0, 0.25], ["Sb", "8h", 0.0351, 0.8417, 0], ["Sb", "8h", 0.1358, 0.4157, 0], ["S", "8h", 0.2294, 0.7436, 0], ["S", "16i", 0.0178, 0.1543, 0.3484], ["S", "16i", 0.0226, 0.3214, 0.1319]]}}, "notes_on_the_results": {"notes": ["Through its 10 S, Ba shares faces with 4 Sb, edges with 4 Ba and 2 Ge, and corners with 2 Ba and 8 Sb. Through its 4 S, Ge shares edges with 4 Ba, and corners with 8 Sb. Through its 5 S, each Sb shares faces with 2 Ba and 1 Sb, an edge with 1 Sb, and corners with 4 Ba and 2 Ge.", "The formation energy is relative to bcc Ba, diamond Ge, rhombohedral Sb and orthorhombic S₈.", "The relaxed crystal is itself among the listed phases, one from the Materials Project, and the Materials Project or the COD lists a sample in its space group.", "No moments survive from a start with parallel spins.", "The band gap is direct, at Γ."], "on_the_method": {"known_error": "On compounds with a large volume per atom in our tests, it missed measured formation enthalpies by 0.06 eV per atom and volumes by 1.7% on average. Its competing phases and elements may have used any of our builds. Put on one zero, their energies agreed within 0.13 meV per atom in nine of ten, but about one magnetic run in fifty ended in another state."}}, "run_times": {"relaxation_and_ground_state": ["The learned potential PET-MAD, first guess at the structure, which DFT may not use (68 atoms): 18 s on 4 vCPUs (Intel Xeon).", "r²SCAN+rVV10 single point, 3 runs (68 atoms): from 12 s (4 k-points) to 33 s (36 k-points) on 16 vCPUs (AMD EPYC), summing to 72 s.", "r²SCAN+rVV10 relaxation (68 atoms, 8 k-points, 8 steps): 37 s on 16 vCPUs (AMD EPYC).", "r²SCAN+rVV10 single point with band energies, 2 runs (68 atoms, 8 k-points): 17 s (bands at 3 k-points) and 48 s (bands at 21 k-points) on 16 vCPUs (AMD EPYC).", "r²SCAN+rVV10+SOC single point with band energies, 2 runs (68 atoms, 4 k-points, bands at 8 k-points): 97 to 99 s each on 16 vCPUs (AMD EPYC).", "Together these used 1.7 vCPU-hours."]}}